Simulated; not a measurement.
{"material": "WSTe on HfNBr", "family": "stacked monolayers of unlike semiconductors", "design": {"first": "HfNBr", "second": "WSTe"}, "what": "The band offsets of one monolayer on another. The barrier for an electron is the second sheet's conduction edge less the first's, and for a hole the first's valence edge less the second's. Where a sheet's two faces are of different elements, the one named last faces the other sheet. A polar sheet's free structure may be given either way up. No sheet's stability was tested. Structures are Cartesian, in Å.", "method": "Each free sheet is relaxed in r²SCAN+rVV10 within its structure type, after a rough relaxation in PBEsol. Its band edges against the vacuum are HSE06's, with r²SCAN's shift by spin–orbit coupling. A slightly strained common cell, relaxed in r²SCAN+rVV10, adds the dipole that joining makes. It stands for a twisted or incommensurate stack, on which the spacing and binding depend. The sheets' mixing of states and screening of each other are left out, as are excitons, and an alloy is one ordered cell. All is in VASP, without spin polarisation.", "check_against_measurements": {"summary": "No barrier for electrons was scored against a measurement in this family. Five between dichalcogenides of Mo, W or Pt were missed by 0.07 eV on average (Baranowski 2017, Li 2021, Catanzaro 2023, Zhao 2024, Zhang 2025). The one that was found for another sheet, from MoS₂ into BN, is converted from two measurements for holes that disagree (Xing 2020, Huberich 2026), and the calculation is 1.3 eV under their mean. The barrier for holes failed its check, mostly through doubtful measurements that it missed by up to 2.8 eV, as from WSe₂ into SnS₂ (Zribi 2019). It was 0.4 to 0.5 eV too small into BN from three dichalcogenides (Ulstrup 2019, Sushko 2020, Magorrian 2022), and 0.4 too large from MoSe₂ into PbI₂ (Xiao 2020). From WS₂ into GaS it is 0.97 eV, against 0.58 for stoichiometric GaS and 0.92 for a sulphur-poor film (Lu 2021). The least change below is a guess from those misses. No binding energy was checked.", "properties": {"barrier for electrons": {"bar": "unchecked", "least_change_taken_as_resolved": "0.6 eV"}}, "failed": {"barrier for holes": "an error in a change of 1.12 eV, against a bar of 0.35 and 1.07 for predicting no change, mostly through three doubtful measurements among nine"}}, "first": {"name": "HfNBr", "formula": "HfNBr", "structure_type": "like β-ZrNCl", "edges_against_the_facing_vacuum_eV": {"r2SCAN": {"valence": -6.532, "conduction": -4.19}, "HSE06": {"valence": -6.974, "conduction": -3.95}, "HSE06_with_spin_orbit_shift": {"valence": -6.949, "conduction": -3.977}}, "edges_in_this_cell's_zone": ["0.17 Å⁻¹ from Γ", "K"], "gap_eV": 2.972, "least_direct_gap_eV": 3.448, "vacuum_rise_from_far_to_facing_side_eV": 0.0, "before_relaxing": {"symbols": ["Br", "Hf", "N", "N", "Hf", "Br"], "cell": [[3.62, 0.0, 0.0], [-1.81, 3.135012, 0.0], [0.0, 0.0, 20.620879]], "positions": [[1.81, 1.045004, 7.0], [0.0, 0.0, 9.010439], [-0.0, 2.090008, 9.460439], [0.0, 0.0, 11.160439], [-0.0, 2.090008, 11.610439], [1.81, 1.045004, 13.620879]]}, "relaxed": {"symbols": ["Br", "Hf", "N", "N", "Hf", "Br"], "cell": [[3.603052, 0.0, 0.0], [-1.801526, 3.120334, 0.0], [0.0, 0.0, 20.526347]], "positions": [[1.801526, 1.040111, 7.0], [0.0, -0.0, 8.972012], [0.0, 2.080223, 9.402258], [0.0, -0.0, 11.124088], [0.0, 2.080223, 11.554334], [1.801526, 1.040111, 13.526347]]}}, "second": {"name": "WSTe", "formula": "WTeS", "structure_type": "trigonal prisms, like MoS₂", "edges_against_the_facing_vacuum_eV": {"r2SCAN": {"valence": -4.419, "conduction": -3.064}, "HSE06": {"valence": -4.64, "conduction": -2.903}, "HSE06_with_spin_orbit_shift": {"valence": -4.597, "conduction": -2.948}}, "edges_in_this_cell's_zone": ["0.06 Å⁻¹ from Γ", "K"], "gap_eV": 1.649, "least_direct_gap_eV": 1.746, "vacuum_rise_from_far_to_facing_side_eV": -1.481, "before_relaxing": {"symbols": ["S", "W", "Te"], "cell": [[3.1702, 0.0, 0.0], [-1.5851, 2.745474, 0.0], [0.0, 0.0, 17.635568]], "positions": [[0.0, 1.830316, 7.0], [0.0, 0.0, 8.583144], [0.0, 1.830316, 10.635568]]}, "relaxed": {"symbols": ["S", "W", "Te"], "cell": [[3.349885, 0.0, 0.0], [-1.674943, 2.901086, 0.0], [0.0, 0.0, 17.371237]], "positions": [[-0.0, 1.934057, 7.0], [-0.0, 0.0, 8.476005], [-0.0, 1.934057, 10.371237]]}}, "alignment": "type II, with electrons in HfNBr and holes in WSTe, 0.55 eV apart", "barriers_from_first_into_second_eV": {"electron": 1.102, "hole": -2.425}, "stack": {"principal_strains": [[-0.016, -0.016], [0.0168, 0.0168]], "spacing_A": 3.699, "rigid_binding_meV_per_A2": 15.89, "rise_of_second_sheet_by_the_dipole_eV": 0.072, "before_relaxing": {"symbols": ["Br", "Hf", "N", "N", "Hf", "Br", "Br", "Hf", "N", "N", "Hf", "Br", "Br", "Hf", "N", "N", "Hf", "Br", "Br", "Hf", "N", "N", "Hf", "Br", "Br", "Hf", "N", "N", "Hf", "Br", "Br", "Hf", "N", "N", "Hf", "Br", "Br", "Hf", "N", "N", "Hf", "Br", "Br", "Hf", "N", "N", "Hf", "Br", "Br", "Hf", "N", "N", "Hf", "Br", "Br", "Hf", "N", "N", "Hf", "Br", "Br", "Hf", "N", "N", "Hf", "Br", "Br", "Hf", "N", "N", "Hf", "Br", "S", "W", "Te", "S", "W", "Te", "S", "W", "Te", "S", "W", "Te", "S", "W", "Te", "S", "W", "Te", "S", "W", "Te", "S", "W", "Te", "S", "W", "Te", "S", "W", "Te", "S", "W", "Te", "S", "W", "Te", "S", "W", "Te"], "cell": [[12.281413, 0.0, 0.0], [-6.140706, 10.636018, 0.0], [0.0, 0.0, 27.362584]], "positions": [[-2.046902, 7.090679, 7.0], [-3.070353, 8.863348, 8.972012], [-1.02345, 8.863348, 9.402258], [-3.070353, 8.863348, 11.124088], [-1.02345, 8.863348, 11.554334], [-2.046902, 7.090679, 13.526347], [-2.046902, 3.545339, 7.0], [-3.070353, 5.318009, 8.972012], [-1.02345, 5.318009, 9.402258], [-3.070353, 5.318009, 11.124088], [-1.02345, 5.318009, 11.554334], [-2.046902, 3.545339, 13.526347], [1.023451, 5.318009, 7.0], [1e-06, 7.090679, 8.972012], [2.046903, 7.090679, 9.402258], [1e-06, 7.090679, 11.124088], [2.046903, 7.090679, 11.554334], [1.023451, 5.318009, 13.526347], [4.093805, 7.090679, 7.0], [3.070354, 8.863348, 8.972012], [5.117257, 8.863348, 9.402258], [3.070354, 8.863348, 11.124088], [5.117257, 8.863348, 11.554334], [4.093805, 7.090679, 13.526347], [1.023451, 1.77267, 7.0], [0.0, 3.545339, 8.972012], [2.046903, 3.545339, 9.402258], [0.0, 3.545339, 11.124088], [2.046903, 3.545339, 11.554334], [1.023451, 1.77267, 13.526347], [4.093804, 3.545339, 7.0], [3.070354, 5.318009, 8.972012], [5.117256, 5.318009, 9.402258], [3.070354, 5.318009, 11.124088], [5.117256, 5.318009, 11.554334], [4.093804, 3.545339, 13.526347], [7.164158, 5.318009, 7.0], [6.140707, 7.090679, 8.972012], [-4.093804, 7.090679, 9.402258], [6.140707, 7.090679, 11.124088], [-4.093804, 7.090679, 11.554334], [7.164158, 5.318009, 13.526347], [-5.117255, 8.863348, 7.0], [0.0, 0.0, 8.972012], [2.046903, 0.0, 9.402258], [0.0, 0.0, 11.124088], [2.046903, 0.0, 11.554334], [-5.117255, 8.863348, 13.526347], [4.093804, 0.0, 7.0], [3.070354, 1.77267, 8.972012], [5.117256, 1.77267, 9.402258], [3.070354, 1.77267, 11.124088], [5.117256, 1.77267, 11.554334], [4.093804, 0.0, 13.526347], [7.164158, 1.77267, 7.0], [6.140707, 3.545339, 8.972012], [8.18761, 3.545339, 9.402258], [6.140707, 3.545339, 11.124088], [8.18761, 3.545339, 11.554334], [7.164158, 1.77267, 13.526347], [1.023452, 8.863348, 7.0], [6.140707, 0.0, 8.972012], [8.187609, 0.0, 9.402258], [6.140707, 0.0, 11.124088], [8.187609, 0.0, 11.554334], [1.023452, 8.863348, 13.526347], [10.234511, 0.0, 7.0], [9.21106, 1.77267, 8.972012], [-1.023451, 1.77267, 9.402258], [9.21106, 1.77267, 11.124088], [-1.023451, 1.77267, 11.554334], [10.234511, 0.0, 13.526347], [8.812517, 1.260874, 20.362584], [10.229603, 2.624466, 18.886579], [8.812517, 1.260874, 16.991347], [6.450707, 3.71534, 20.362584], [7.867793, 5.078931, 18.886579], [6.450707, 3.71534, 16.991347], [5.505983, 0.442719, 20.362584], [6.923069, 1.80631, 18.886579], [5.505983, 0.442719, 16.991347], [4.088897, 6.169805, 20.362584], [5.505983, 7.533397, 18.886579], [4.088897, 6.169805, 16.991347], [3.144173, 2.897185, 20.362584], [4.561259, 4.260776, 18.886579], [3.144173, 2.897185, 16.991347], [-3.941258, 10.260582, 20.362584], [3.616534, 0.988155, 18.886579], [-3.941258, 10.260582, 16.991347], [1.727087, 8.624271, 20.362584], [3.144173, 9.987863, 18.886579], [1.727087, 8.624271, 16.991347], [0.782363, 5.35165, 20.362584], [2.199449, 6.715242, 18.886579], [0.782363, 5.35165, 16.991347], [-0.162362, 2.079029, 20.362584], [1.254724, 3.442621, 18.886579], [-0.162362, 2.079029, 16.991347], [5.033621, 9.442426, 20.362584], [0.31, 0.17, 18.886579], [5.033621, 9.442426, 16.991347], [-1.579448, 7.806116, 20.362584], [-0.162361, 9.169707, 18.886579], [-1.579448, 7.806116, 16.991347], [9.757241, 4.533495, 20.362584], [-1.107086, 5.897087, 18.886579], [9.757241, 4.533495, 16.991347], [7.395431, 6.987961, 20.362584], [-3.468896, 8.351552, 18.886579], [7.395431, 6.987961, 16.991347]]}, "relaxed": {"symbols": ["Br", "Hf", "N", "N", "Hf", "Br", "Br", "Hf", "N", "N", "Hf", "Br", "Br", "Hf", "N", "N", "Hf", "Br", "Br", "Hf", "N", "N", "Hf", "Br", "Br", "Hf", "N", "N", "Hf", "Br", "Br", "Hf", "N", "N", "Hf", "Br", "Br", "Hf", "N", "N", "Hf", "Br", "Br", "Hf", "N", "N", "Hf", "Br", "Br", "Hf", "N", "N", "Hf", "Br", "Br", "Hf", "N", "N", "Hf", "Br", "Br", "Hf", "N", "N", "Hf", "Br", "Br", "Hf", "N", "N", "Hf", "Br", "S", "W", "Te", "S", "W", "Te", "S", "W", "Te", "S", "W", "Te", "S", "W", "Te", "S", "W", "Te", "S", "W", "Te", "S", "W", "Te", "S", "W", "Te", "S", "W", "Te", "S", "W", "Te", "S", "W", "Te", "S", "W", "Te"], "cell": [[12.281413, 0.0, 0.0], [-6.140706, 10.636018, 0.0], [0.0, 0.0, 27.641183]], "positions": [[-2.046501, 7.091143, 7.000257], [-3.070751, 8.863371, 8.987072], [-1.023463, 8.864073, 9.439837], [-3.071032, 8.863332, 11.16929], [-1.023752, 8.86375, 11.61569], [-2.050366, 7.083252, 13.60404], [10.234846, 3.544753, 7.000121], [-3.070908, 5.31737, 8.986938], [-1.024024, 5.317575, 9.439507], [-3.071435, 5.315582, 11.169747], [-1.023603, 5.317202, 11.614182], [10.239097, 3.536554, 13.608618], [1.02284, 5.317921, 7.000243], [-0.000339, 7.090771, 8.986273], [2.04719, 7.090318, 9.439392], [-0.000828, 7.090855, 11.166868], [2.046993, 7.090996, 11.613504], [1.027306, 5.317824, 13.595114], [4.094123, 7.091034, 7.000235], [3.070557, 8.863838, 8.986688], [5.117559, 8.86348, 9.440277], [3.070119, 8.864745, 11.168138], [5.117097, 8.863354, 11.617865], [4.094105, 7.099791, 13.604834], [1.023682, 1.773113, 7.000265], [-7.5e-05, 3.544564, 8.986543], [2.047269, 3.545616, 9.439711], [0.000196, 3.543913, 11.16772], [2.047745, 3.545393, 11.615137], [1.030223, 1.771494, 13.610162], [4.094054, 3.544728, 7.000095], [3.071156, 5.317812, 8.986648], [5.117671, 5.317873, 9.43981], [3.072956, 5.318213, 11.168667], [5.118371, 5.317858, 11.616974], [4.100256, 3.55154, 13.609653], [7.16363, 5.317946, 7.000083], [6.140956, 7.090548, 8.987052], [-4.093285, 7.09004, 9.440222], [6.14147, 7.090684, 11.169196], [-4.093779, 7.089911, 11.617677], [7.166564, 5.317247, 13.614622], [7.16451, 8.862742, 7.000292], [6.3e-05, -0.000211, 8.987598], [2.046449, 0.000101, 9.440407], [6.7e-05, -0.000142, 11.171638], [2.047282, 0.00019, 11.618579], [7.163604, 8.863089, 13.61518], [4.0932, -8.2e-05, 7.000191], [3.07077, 1.772327, 8.986917], [5.117448, 1.772772, 9.439965], [3.0714, 1.772676, 11.168908], [5.117583, 1.773483, 11.618151], [4.089663, -0.000308, 13.613114], [7.164483, 1.773051, 7.0], [6.141033, 3.545087, 8.986746], [8.187782, 3.545091, 9.439934], [6.141642, 3.545164, 11.168606], [8.187322, 3.544443, 11.618148], [7.161683, 1.772977, 13.616565], [1.023801, 8.862655, 7.000195], [6.140464, 0.000555, 8.986962], [8.186763, -6e-06, 9.439947], [6.139713, 0.00215, 11.169853], [8.186951, 0.000576, 11.617184], [1.014078, 8.864879, 13.602179], [10.23393, -0.00019, 7.000204], [9.210767, 1.772507, 8.986809], [-1.023623, 1.771782, 9.440099], [9.210294, 1.772236, 11.168731], [-1.023847, 1.772435, 11.617509], [10.232112, 0.000894, 13.613321], [8.811897, 1.261984, 20.636875], [10.22788, 2.625763, 19.181203], [8.814456, 1.261984, 17.303691], [6.451639, 3.715046, 20.635654], [7.864629, 5.080429, 19.178988], [6.448748, 3.713697, 17.302615], [5.505567, 0.444465, 20.637352], [6.924224, 1.806959, 19.178122], [5.510477, 0.442586, 17.3049], [4.091101, 6.168819, 20.638614], [5.507214, 7.532533, 19.178974], [4.087539, 6.162193, 17.312373], [3.143954, 2.893975, 20.638871], [4.561143, 4.256035, 19.181695], [3.13882, 2.89418, 17.308586], [-3.941945, 10.262026, 20.634335], [3.616788, 0.9867, 19.178112], [-3.940574, 10.261064, 17.301829], [1.729136, 8.625942, 20.63905], [3.147085, 9.989877, 19.180575], [1.733169, 8.622023, 17.315007], [0.782454, 5.352773, 20.641183], [2.201633, 6.714933, 19.187008], [0.779262, 5.353131, 17.32124], [-0.163035, 2.076247, 20.638733], [1.252998, 3.439959, 19.185104], [-0.168094, 2.082298, 17.307727], [5.036186, 9.442971, 20.634681], [0.310165, 0.170145, 19.176052], [5.034475, 9.439061, 17.303742], [-1.581585, 7.808888, 20.63932], [-0.160823, 9.172553, 19.183914], [-1.57464, 7.811054, 17.313067], [-2.528387, 4.533374, 20.638728], [-1.110414, 5.899007, 19.186627], [-2.526499, 4.539747, 17.309516], [7.394606, 6.988829, 20.6368], [-3.470363, 8.352962, 19.179056], [7.396041, 6.989044, 17.303284]]}}, "run_times": ["r²SCAN+rVV10 relaxation of a free sheet in VASP, on 9×9 k-points (6 atoms): 407 s on 16 vCPUs (AMD EPYC).", "r²SCAN and HSE06 bands of a free sheet in VASP, on 18×18 k-points, 2 runs (3 to 6 atoms): 421 to 1,938 s each on 16 vCPUs (AMD EPYC).", "r²SCAN bands of a free sheet with spin–orbit coupling in VASP, on 36×36 k-points, 2 runs (3 to 6 atoms): 406 to 774 s each on 16 vCPUs (AMD EPYC, Intel Xeon).", "r²SCAN+rVV10 relaxation of a free sheet in VASP, on 10×10 k-points (3 atoms): 247 s on 16 vCPUs (Intel Xeon).", "r²SCAN+rVV10 search for the stack's spacing in VASP, on 2×2 k-points (111 atoms): 5,778 s on 60 vCPUs (Intel Xeon).", "r²SCAN+rVV10 relaxation of the stack in VASP, on 2×2 k-points (111 atoms): 3,969 s on 60 vCPUs (AMD EPYC).", "r²SCAN+rVV10 energy and dipole of the stack in VASP, on 2×2 k-points (111 atoms): 2,066 s on 60 vCPUs (Intel Xeon).", "r²SCAN+rVV10 energy and dipole of the stack's lower sheet in VASP, on 2×2 k-points (72 atoms): 989 s on 60 vCPUs (AMD EPYC).", "r²SCAN+rVV10 energy and dipole of the stack's upper sheet in VASP, on 2×2 k-points (39 atoms): 677 s on 60 vCPUs (Intel Xeon)."]}